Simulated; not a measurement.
{"fragment": "N2", "formula": "N2", "covered_by": "CO*, 10 in the cell, or 9.8 a nm²", "face": "Ru(0001)", "about": "Part of a network of reactions for the thermal atomic layer deposition of Ru on itself. The slab was cut from the crystal at rev-vdW-DF2's lattice (a = 2.711, c = 4.276 Å), and is 6.4 Å thick, with its lowest 50% of atoms held. In rev-vdW-DF2's tests of this slab with Cl, CO and an adatom, a finer k-mesh than the energies' moved an energy of adsorption by up to 0.01 eV (0.5%), a wider cell (where the site was the same) by 0.01 eV (0.6%), and more held layers by 0.07 eV (3.3%), where the percentages are of those energies' mean size.", "method": "Plane-wave PAW DFT in our DFT code. rev-vdW-DF2 made the structures and vibrations, from starts that learned potentials proposed, and r²SCAN+rVV10, optB88-vdW and RPBE are single points on those structures. optB88-vdW is close kin to rev-vdW-DF2, so their agreement shows little. RPBE has no dispersion, so it binds large fragments too weakly, to the slab and to each other. A star marks what is adsorbed. Energies are electronic, with no zero-point energy unless they say so. PET-MAD ran with D3 dispersion. The slab is Ru64, with its lowest 32 atoms held, in a cell of 1.02 nm² by 22.5 Å, with a dipole correction. Its k-mesh is 2×2 shifted for structures and 3×3 shifted for energies, which are extrapolated from a Gaussian smearing of 0.2 eV. Each energy had a search for lower electronic states. rev-vdW-DF2's also tested for a magnet, and the other methods have spin only where it found one. In a bond or a structure the slab's atoms are marked (s) and the layer's (l), and z is from the slab's highest atom under the layer alone. Atoms count as bonded within 1.22 times the sum of their covalent radii plus 0.1 Å, and hollows of different stacking aren't told apart. Wavenumbers are with the slab held still, so by the reduced mass the stretch of a bond to one of its atoms is too low, by up to about half where that atom is much the lighter. The layer is held still too, so the stretch of a heavy atom's bond to one of its light atoms can be several times too low. The layer's copies are spectators, and whatever the equation names is added to them. Every structure has that same count, which stay whole on the slab but are arranged anew, and its energy is taken against the layer alone, as its own search arranged it, which needn't be the lowest way. What is added can squeeze the spectators into the rest of a small cell, which can cost more than on a wide face at this coverage. Only a metal atom that is added, bare or in a complex, may bond to spectators, and not if one of its ligands is their like. Any other bond to one counts as another species, and so as another step. Whether such a layer would form, or last at a process's temperature, isn't tested here.", "the_layer_alone_in_rev-vdW-DF2": {"copies_by_their_bonds": {"C to 3 Ru": 7, "C to 1 Ru": 3}}, "known_errors": ["Against 9 binding energies of H, O and small molecules on Ru, Rh and Ir, derived from measurements, the mean absolute error was 0.33 eV (29% of the mean size) in rev-vdW-DF2, 0.49 (43%) in r²SCAN+rVV10, 0.33 (29%) in optB88-vdW and 0.29 (25%) in RPBE. In rev-vdW-DF2, all of them were too strong. RPBE's error is mostly that of NH₃ and two alkanes, which it binds too weakly or not at all. In rev-vdW-DF2, 7 differences between them of over 0.2 eV (0.61 on average) were 25% off, and 100% had the right sign. So rev-vdW-DF2 missed our pass mark (0.2 eV and 25%, with differences under 50% off and 85% right in sign). Trends between faces are barely tested. No measured case had a halogen, a precursor or a large ligand, or was on Mo or a compound.", "That check is of clean faces. Among spectators only two values were checked, water's binding among O on Ru and CO's barrier to burning among O on Rh (with 0.44 of a layer, against the measured 0.5), and the mean absolute error was 0.18 eV (20% of the mean size) in rev-vdW-DF2, 0.33 (37%) in r²SCAN+rVV10, 0.18 (21%) in optB88-vdW and 0.27 (30%) in RPBE. These are too few for a pass.", "A lower arrangement may exist. A fragment that is no step's reactant has seldom had such a start.", "Of 161 random states and tops on covered faces, a search twice as long from another seed found one lower by over 0.1 eV for 29 (18%), by 1.12 eV at most, and only a higher one for 25. It found one for 1 of the 2 that had none.", "In 14 random cases with no spin in the narrower cells, VASP's r²SCAN+rVV10 gave the saddles' heights over their two ends within 0.008 eV of this program's on average (1.0% of their mean size), and 0.04 eV at worst."], "search": "The learned potential PET-MAD relaxed 72 starts, and then 32 changes to the lowest. Another learned potential relaxed the lowest again. DFT relaxed 5 of the proposed structures.", "reaction": "N2(g) → N2*", "its_energy_eV": {"covered": {"rev-vdW-DF2": -0.69, "r²SCAN+rVV10": -0.78, "optB88-vdW": -0.69, "RPBE": 0.17, "range": "0.95 eV, 163% of their mean size (0.09 eV without RPBE)", "signs": "differ, but only by RPBE's"}, "clean": {"rev-vdW-DF2": -0.74, "r²SCAN+rVV10": -0.84, "optB88-vdW": -0.73, "RPBE": -0.31}}, "rise_from_the_clean_face_eV": {"rev-vdW-DF2": 0.05, "r²SCAN+rVV10": 0.06, "optB88-vdW": 0.04, "RPBE": 0.48, "range": "0.44 eV, 279% of their mean size (0.02 eV without RPBE)", "signs": "agree"}, "in_rev-vdW-DF2": {"bonded": "N to 1 Ru", "bonded_on_the_clean_face": "N to 1 Ru", "bonds_to_the_slab_Å": {"N2–Ru(s)": [2.05]}, "own_bonds_Å": {"N1–N2": 1.11}, "bader_charge_e": -0.1, "bader_charges_e": {"N1": 0.14, "N2": -0.24}, "work_function_eV": {"the_layer_alone": 6.91, "with_it": 6.88}, "wavenumbers_cm-1": "119 121 266 344 348 2209", "to_the_nearest_spectators_Å": ["N2–C(l) 3.05", "N2–C(l) 3.06", "N2–C(l) 3.08"], "structure_Å": "N1 0.00 0.00 3.06; N2 0.01 0.00 1.95; Ru(s) 0.01 -0.01 -0.10; C(l) -2.59 -1.52 1.41; C(l) 0.03 3.00 1.41; C(l) 2.63 -1.52 1.41"}, "run_times": ["a search for a fragment's layers with the learned potential PET-MAD (104 atoms): 2,716 s on 16 vCPUs (AMD EPYC).", "anneals by molecular dynamics, and relaxations with a learned potential, and not DFT (84 atoms): 67 s on one shared H100.", "relaxations with a learned potential, and not DFT, 2 runs (84 to 86 atoms): 2 s each on one shared H100.", "rev-vdW-DF2 relaxation of a slab in our DFT code, 9 runs (84 to 86 atoms): 60 to 220 s each on 16 vCPUs (AMD EPYC, Intel Xeon).", "rev-vdW-DF2 single point on a slab in our DFT code, with a search for lower electronic states, 3 runs (84 to 86 atoms): 22 to 409 s each on 16 vCPUs (AMD EPYC, Intel Xeon).", "a search for a fragment's poses with the learned potential PET-MAD (66 atoms): 91 s on 16 vCPUs (AMD EPYC).", "a search for a fragment's poses among spectators with the learned potential PET-MAD (86 atoms): 254 s on 16 vCPUs (Intel Xeon).", "r²SCAN+rVV10 single point on a slab in our DFT code, with a search for lower electronic states, 2 runs (84 to 86 atoms): 137 to 448 s each on 16 vCPUs (AMD EPYC, Intel Xeon).", "optB88-vdW single point on a slab in our DFT code, with a search for lower electronic states, 2 runs (84 to 86 atoms): 42 to 84 s each on 16 vCPUs (AMD EPYC).", "RPBE single point on a slab in our DFT code, with a search for lower electronic states, 2 runs (84 to 86 atoms): 32 to 43 s each on 16 vCPUs (AMD EPYC).", "rev-vdW-DF2 force constants of an adsorbate by finite differences in our DFT code (86 atoms): 188 s on 16 vCPUs (AMD EPYC)."]}